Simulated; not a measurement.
{"formula": "ZrSeS", "space_group": "P3m1", "property": "refractive index and optical absorption", "method": {"name": "r²SCAN+rVV10 by independent particles, moved to HSE06's gap, without excitons, local fields, phonons or spin–orbit coupling", "program": "dft", "known_error": "In our tests on 54 crystals with direct gaps over 1.2 eV, it missed the refractive index measured below the gap by 3% on average, while Abbe numbers were about a quarter too high, and absorption near the edge was often only half the measured."}, "notes": ["Local fields would lower the index and the absorption most for light polarised perpendicular to its layers. In our tests on four layered semiconductors, that index less the one within the layers was 0.2 to 0.6 too high, so a large birefringence may be half the real one, and a small one many times too small or of the wrong sign.", "The onsets share the error of HSE06's gap. In our tests on 150 semiconductors to which it gave 1 to 4 eV, HSE06 missed the measured gap by 0.3 eV on average, and was up to about 1 eV too narrow in ionic ones."], "caution": "Some of these results are doubtful; see the notes after them.", "structure": {"cell": {"a": 3.731, "c": 6.029}, "sites": [["Zr", "1a", 0, 0, 0], ["Se", "1b", "1/3", "2/3", 0.2686], ["S", "1c", "2/3", "1/3", 0.7697]], "relaxed_in": "r²SCAN+rVV10", "starting_structure": "a calculated one from the Materials Project"}, "values": {"refractive_index_at_long_wavelengths": 3.06, "electronic_permittivity": 9.37, "refractive_index_at_589_nm": 4.25, "refractive_index_at_589_nm_by_polarisation": {"across c": 4.65, "along c": 3.33}, "birefringence_at_long_wavelengths": 0.508, "birefringence_at_589_nm": 1.315, "abbe_number": null, "onset_of_direct_absorption_at_1_per_μm_eV": 2.05, "onset_above_band_gap_eV": 0.73, "onset_of_direct_absorption_at_10_per_μm_eV": 2.16, "direct_absorption_at_589_nm_per_μm": 6.1, "efficiency_of_an_ideal_solar_cell_0.5_μm_thick_by_direct_absorption_percent": 12.4}, "ground_state": {"method": "r²SCAN+rVV10", "program": "dft", "energy_above_hull_meV_per_atom": 0, "magnetic_order": "none"}, "notes_on_the_results": {"notes": ["Every transition is moved up by 0.49 eV, which makes the least direct gap 2.05 eV, as in HSE06. The band gap in HSE06 is 1.32 eV, and without phonons nothing is absorbed between the two.", "The transition across r²SCAN+rVV10's least direct gap, at Γ, is allowed: its Kane energy 2|p|²/m is 2.63 eV, as a mean over polarisations (3.9 across c and 0.01 along c). Several states lie at each end, and the Kane energy is summed over those at one end.", "Some polarisation reaches 1 per μm at 2.05 eV, and at 2.19 eV all of them do, a spread of 0.15 eV. By axis, it is first reached at 2.05 eV across c and 2.19 eV along c.", "Up to 9 eV, the mean ε₂, smoothed, has peaks of 18 at 2.8 eV and 10 at 6.0 eV.", "Light of 589 nm lies above the direct gap, so the index there is the real part of a complex one, which we haven't tested and which can change fast with the wavelength. The mean index rises by 0.5755 from 656 to 486 nm, for an Abbe number of 5.7, which doesn't count, since the crystal absorbs at or near those wavelengths.", "Sunlight (AM1.5G) offers 35.5 mA/cm² above the band gap of 1.32 eV, of which a film 500 nm thick on a mirror, with no reflection at its front, absorbs 13.5 by direct transitions. With only the radiative loss of a perfect absorber with that gap, a film's efficiency would be 12.4%. With so indirect a gap a real film also absorbs with a phonon's help, as silicon does, and could be far more efficient.", "Spin–orbit coupling, which is left out, narrows the least direct gap by 0.14 eV, and may move the onsets by as much.", "The remaining notes are on the crystal's structure and ground state.", "At its size, the gap in r²SCAN+rVV10 is typically 20 to 40% too narrow, by our tests, and can be under half the real one."]}, "run_times": {"this_property": ["HSE06 single point with band energies (3 atoms, 243 k-points, bands at 3 k-points): 13 s on 16 vCPUs (AMD EPYC).", "r²SCAN+rVV10 single point with independent-particle optics, 2 runs (3 atoms, 450 k-points): 8 s (1 k-point for the optics, 12 empty bands) and 42 s (20 empty bands) on 4 vCPUs (AMD EPYC).", "Together these used 6.8 vCPU-minutes."]}}